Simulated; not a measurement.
{"formula": "Ba2AuP", "space_group": "Fm-3m", "property": "dielectric response", "method": {"name": "r²SCAN perturbation theory for the field, and r²SCAN+rVV10 finite displacements for the vibrations, at 0 K", "program": "dft"}, "notes": ["In our tests on crystals that have gaps under 1.5 eV and no Pb or Bi, the electronic permittivity was up to 40% off.", "The indices and the reflectance, at normal incidence, hold well below the gap and above the vibrations, and the polarisability is by Clausius and Mossotti's relation.", "The listed frequencies are harmonic, at Γ and transverse, with each degenerate set given once. Stability away from Γ wasn't calculated.", "The values leave out spin–orbit coupling."], "caution": "Some of these results are doubtful; see the notes after them.", "structure": {"cell": {"a": 7.822}, "sites": [["Ba", "8c", 0.25, 0.25, 0.25], ["Au", "4a", 0, 0, 0], ["P", "4b", 0.5, 0.5, 0.5]], "relaxed_in": "r²SCAN+rVV10", "starting_structure": "a calculated one from the Alexandria database"}, "values": {"static_permittivity": 31.5, "electronic_permittivity": 14.9, "ionic_permittivity": 16.6, "refractive_index": 3.86, "principal_refractive_indices": [3.863, 3.863, 3.863], "birefringence": 0.0, "reflectance_below_the_gap": 0.347, "electronic_polarisability_Å3_per_formula_unit": 23.5, "static_permittivity_tensor": [[31.5, 0, 0], [0, 31.5, 0], [0, 0, 31.5]], "electronic_permittivity_tensor": [[14.9, 0, 0], [0, 14.9, 0], [0, 0, 14.9]], "born_charges_e": [{"site": "Ba", "mean": 2.76}, {"site": "Au", "mean": -0.71}, {"site": "P", "mean": -4.81}], "infrared_active_frequencies_cm-1": [67, 148], "permittivity_that_each_adds": [0.54, 16.0], "other_optical_frequencies_cm-1": [91], "highest_polar_longitudinal_frequency_cm-1": 213}, "ground_state": {"method": "r²SCAN+rVV10", "program": "dft", "energy_above_hull_meV_per_atom": 33, "magnetic_order": "none"}, "notes_on_the_results": {"notes": ["The least direct gap is only 1.11 eV in r²SCAN+rVV10, whose gaps are usually too narrow, so the electronic permittivity and the figures that grow with it may be too large. In our tests r²SCAN's ε∞ was 7% above measurement in GaAs, but 29% in Cu₂O, whose band edge has d states.", "Of the 16.6 that the ions add to the mean permittivity, 16.0 comes from the vibration at 148 cm⁻¹ (kinetic energy 90% P). The lowest vibration that adds 0.1 or more is at 67 cm⁻¹ (61% Au and 36% Ba), and adds 0.54. The polar vibrations' mean frequency, weighted by what each adds and taken over inverse squares, is 139 cm⁻¹.", "The lowest optical vibration's kinetic energy is 61% Au and 36% Ba, and the highest one's 90% P.", "The structure's symmetry forbids piezoelectricity.", "The remaining notes are on the crystal's structure and ground state.", "An estimate puts this formula's other structure higher. It rests on a stored DFT result in the DFT code's r²SCAN, shifted by a fit to the scale of the DFT code's r²SCAN+rVV10. Only the shift depends on a structure that a learned potential relaxed.", "At its size, the gap in r²SCAN+rVV10 is typically 20 to 40% too narrow, by our tests, and can be under half the real one."], "on_the_method": {"known_error": "In our tests against measurements, in r²SCAN, electronic permittivities over 5, in transition metals' compounds, were typically 16% too high (12 crystals), and static ones from 20 to 40 were 16% off (20, mostly measured at room temperature)."}}, "run_times": {"this_property": ["r²SCAN+rVV10 finite-difference Γ-point phonons with their ground state (4 atoms, 6×6×6 k-mesh): 38 s on 4 vCPUs (Intel Xeon).", "r²SCAN DFPT permittivity and Born charges with their ground state (4 atoms, 6×6×6 k-mesh, 8×8×8 k-mesh for the density and further k-points of its own for the field's response): 49 s on 4 vCPUs (AMD EPYC).", "Together these used 5.8 vCPU-minutes."]}}